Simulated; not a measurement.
{"material": "amorphous Zn₅₂Ga₃₈Si₁₀ oxide", "nominal_atomic_percent": {"Ga": 16.59, "O": 56.33, "Si": 4.37, "Zn": 22.71}, "how_its_cells_were_made": "The learned potential PET-MAD-S 1.6 cooled 6 melts of about 96 atoms (starting temperature 2900 to 3300 K) at 63 to 73 K/ps, with its pressure corrected to DFT's, to 45% of their starting temperature, and then to 300 K in a few ps. VASP, in r²SCAN+rVV10 without spin, then relaxed each glass's atoms and volume at 0 K. Springs kept the hot anions from pairing. So fast a quench leaves more disorder than a real glass has, and the composition may really crystallise or unmix.", "cell": "Number 6 of 6. One cell's values scatter about the glass's.", "atoms_in_the_cell": {"Ga": 16, "O": 54, "Si": 4, "Zn": 22}, "structure": {"method": "A learned potential's quench, last relaxed in r²SCAN+rVV10 by our DFT code.", "cubic_cell_side_angstrom": 10.529, "positions_angstrom": {"Ga": [[0.55, 8.61, 8.33], [1.32, 8.63, 3.67], [3.48, 7.54, 9.33], [7.79, 0.61, 5.15], [9.52, 6.93, 10.29], [10.22, 4.43, 0.61], [4.28, 2.95, 4.6], [4.0, 1.32, 7.5], [2.86, 8.49, 6.3], [2.07, 3.48, 2.18], [7.02, 7.78, 1.19], [6.5, 9.95, 7.95], [1.79, 4.81, 8.98], [8.87, 8.48, 3.66], [0.65, 6.1, 6.19], [4.6, 10.45, 4.56]], "O": [[8.08, 2.28, 4.29], [1.67, 9.51, 5.28], [7.08, 8.29, 7.35], [6.31, 4.78, 8.66], [2.34, 8.61, 8.05], [8.46, 3.82, 0.81], [7.39, 0.72, 6.94], [0.22, 4.93, 4.89], [6.36, 0.16, 4.12], [6.25, 6.42, 2.23], [7.4, 0.97, 1.35], [10.4, 7.5, 3.97], [5.04, 0.82, 0.11], [5.08, 2.81, 2.93], [4.54, 7.03, 7.67], [3.59, 4.45, 8.41], [3.05, 8.88, 0.08], [7.53, 4.89, 3.97], [9.7, 5.33, 9.44], [2.08, 6.4, 9.83], [8.58, 8.62, 1.86], [10.43, 6.26, 1.31], [4.02, 1.36, 5.66], [4.72, 10.19, 8.01], [7.3, 10.27, 9.6], [3.28, 4.36, 5.24], [10.4, 8.48, 10.01], [0.68, 9.98, 2.58], [2.38, 2.49, 3.76], [7.45, 7.51, 4.38], [4.43, 8.91, 5.49], [8.27, 3.92, 6.41], [0.97, 4.67, 7.38], [5.25, 6.23, 4.7], [4.92, 6.88, 10.37], [0.34, 2.09, 6.19], [4.88, 3.78, 0.12], [0.3, 3.85, 2.29], [5.97, 3.3, 5.51], [5.27, 2.48, 8.25], [1.14, 3.67, 10.22], [7.69, 7.09, 10.18], [5.92, 9.22, 1.18], [2.37, 6.78, 5.74], [10.06, 10.0, 7.61], [2.46, 1.92, 1.19], [10.2, 0.84, 10.49], [3.71, 10.38, 2.99], [10.28, 7.38, 7.14], [2.57, 1.21, 8.63], [2.64, 7.62, 2.81], [9.04, 9.8, 4.98], [8.67, 2.57, 8.7], [3.05, 5.08, 2.13]], "Si": [[6.42, 0.06, 0.43], [6.61, 6.23, 3.82], [4.98, 3.89, 9.04], [7.49, 3.64, 5.03]], "Zn": [[3.79, 5.49, 6.7], [1.9, 6.62, 1.24], [3.93, 8.95, 1.76], [2.04, 0.8, 2.8], [1.36, 3.36, 5.19], [8.0, 4.35, 9.51], [8.87, 8.6, 6.62], [3.29, 6.01, 3.98], [9.15, 0.69, 8.76], [4.74, 5.46, 1.12], [7.07, 2.65, 7.45], [8.84, 2.02, 0.59], [1.39, 1.75, 10.06], [6.66, 1.78, 2.93], [3.54, 10.42, 9.69], [5.75, 7.65, 6.06], [10.32, 5.59, 3.21], [10.16, 9.69, 1.0], [9.95, 3.38, 7.3], [4.39, 2.23, 1.23], [6.22, 6.78, 8.86], [0.45, 0.28, 6.0]]}}, "density": {"method": "The volume that VASP's r²SCAN+rVV10 gave after the learned potential's quench.", "known_error": "It was 4% from the measured density (root mean square) in 45 oxide glasses and dense films.", "g_per_cm3": 5.02}, "thermal_conductivity": {"method": "Calculated by the harmonic theory of Allen and Feldman, in r²SCAN+rVV10 without spin, by our plane-wave PAW DFT code. That relaxed the cell's atoms again at its volume, to 0.003 eV/Å, and found its force constants by perturbation theory, at 500 eV and Γ. They were interpolated to 4×4×4 wavevectors, with the long-ranged forces of the Born charges. A mode's diffusivity sums its couplings to the others by the heat flux, and we gave that sum's delta function a Gaussian's standard deviation of 1.1 meV, which is four spacings of the lower half of the modes. The modes have Bose–Einstein statistics, and the structure is frozen at every temperature. Anharmonicity, the long free paths of sound waves, any electrons' heat and a film's interfaces are left out.", "known_error": "It usually reads low, and it failed its check on films. For about 55 bulk oxide glasses at room temperature, it gave a median 0.8 of the measured value, and 0.65 to 1.1 for eight in ten. About a quarter of those were measured as diffusivities, which we multiplied by our own heat capacities. For 19 oxide and nitride films the median was 0.8 too, but that range was 0.5 to 1.6, and it predicted the changes between one laboratory's films no better than assuming none. In–Zn and In–Ga–Zn oxides read 0.45 to 0.75, and no oxide of Hf or Zr could be checked. Other temperatures are nearly unchecked, and the cold values can be much lower still, as Si₃N₄'s was at 100 K.", "at_300_k_w_per_m_k": 0.712, "along_x_y_and_z_at_300_k_w_per_m_k": [0.637, 0.715, 0.783], "by_temperature_w_per_m_k": {"100 K": 0.439, "150 K": 0.556, "200 K": 0.629, "250 K": 0.678, "300 K": 0.712, "400 K": 0.753, "500 K": 0.776, "600 K": 0.79}}, "dielectric_response": {"method": "Perturbation theory in r²SCAN+rVV10 by our DFT code, on a shifted 2×2×2 mesh, with the ions' part from the harmonic modes at Γ. One soft mode can dominate that part in a cell.", "known_error": "These weren't themselves checked against measurements. In 356 oxide cells both constants were a median 2% above those of a method in VASP, whose static constant erred by about 25% against measured oxides. That one was 1.6 to 1.8 times too high for five of nine films with much La or Zr, and only 0.4 to 0.6 of the four highest measured constants, those of Nb₂O₅, SrTa₂O₆, LaLuO₃ and a bismuth borate.", "electronic_dielectric_constant": 3.55, "static_dielectric_constant": 11.2, "mean_born_charges_e": {"Ga": 2.8, "O": -1.92, "Si": 3.19, "Zn": 2.11}}, "run_times": ["r²SCAN+rVV10 relaxation, perturbation theory with a field and Allen–Feldman sums in our DFT code (96 atoms): 621 s on 16 vCPUs (AMD EPYC)."]}